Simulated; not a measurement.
{"film": "amorphous InGaZnO₄", "defect": "an oxygen vacancy", "method": "Plane-wave PAW DFT in VASP 6.6.1, with the potentials In_d, Ga_d_GW, Zn, O and H, at 450 eV, in a periodic amorphous cell of about 72 metal atoms, made self-consistent at the one k-point (¼, ¼, ¼). Each run begins with a rough one in PBEsol, which in a charged cell gives a BRMIX warning, as it starts from neutral atoms. Every run is a single point at a structure that r²SCAN relaxed in our DFT code, in a cell that a learned potential had quenched. A defect's structure is a minimum from a search about one site. It needn't be the lowest there, nor its charge the stable one. The cell has one defect for about 100 O, and a uniform background cancels any charge. Its O are matched to the perfect film's by the least movement, which also names any vacant site, and a distance from the defect is from the nearest of that site and its H. The O K edge is the absorption of X-rays by one O's 1s electron, in the dipole approximation, as the mean of three polarisations. The cell is made self-consistent, without spin, with a whole 1s electron or half of one taken from that O and from the cell, in the meta-GGA r²SCAN or LAK. With that density held, the empty levels are found at four special k-points. A line's energy is its level, plus the cost in total energy of the whole hole in the same functional, plus one constant for each method, which puts crystalline ZnO's highest peak at 537.6 eV, the median of seven published spectra, which span 1.1 eV. Lines are Gaussians, 1 eV wide at half height, and there are no vibrations or excitations of a second electron. Everything is for 528 to 548 eV. The edge is where the cross-section first reaches 0.25 Mb, the mean energy is weighted by it, and a peak is a maximum that stands out by 3% of the highest. An initial-state shift is the depth of r²SCAN's 1s level with no hole, less the mean in the perfect cell. For that, the levels of the half of the atoms that lie furthest from the defect are aligned with the perfect cell's. The O is the hydroxyl's, or at a vacancy the one within 4 Å whose level the vacancy changes most, up or down. It's compared with the O at the same site of the perfect film. A film's spectrum would be the mean over all its O. In, Ga and Zn count as bonded to O within 2.65, 2.35 and 2.5 Å, and to H within 2.45, 2.2 and 2.25, and H to O within 1.3.", "film's_making": "The film is modelled by 8 cubic, periodic and stoichiometric cells of 168 atoms, with no surface and no hydrogen of their own. A learned potential cooled each from a melt, at 10 K/ps from 1,900 to 700 K, at no pressure. r²SCAN relaxed the cells to zero pressure, though a cube keeps a shear stress of about 1 GPa, and aged them: it put a vacancy (neutral, and +2) or a proton at each O, or a hydride beside each metal atom, relaxed, undid that and relaxed again, and kept any form that was over 0.04 eV lower with no O–O or metal–metal bond. A wider search can still find lower ones. A sputtered or ALD film isn't made so, and its structure may differ.", "known_errors": "At three sites in r²SCAN with a whole hole, a 3×3×3 mesh in place of the four k-points changed the cross-section by 1% on average, and moved the edge and peaks by at most 0.1 eV, though a faint peak can come or go. No larger cell was tried, and no second code has repeated a spectrum.", "lab_check": "Six measured peaks of crystalline β-Ga₂O₃, In₂O₃ and Mg(OH)₂ were compared with our nearest ones. On the scale that we had fixed beforehand, from the highest peaks of ZnO and MgO, r²SCAN's with a whole hole were 1.0 eV off on average, or 30% of the peaks' spacing, which misses our bar of 15%. That matched different peaks of MgO, so after seeing the spectra we set the scale here on ZnO alone. On it the miss is 0.5 eV (15%) with a whole hole in either functional, which is no fresh test. Half a hole does as well on the oxides, but gives no separate first peak in the hydroxide. The heights weren't checked, and we found no measured spectrum of a film like these or of a defect.", "series": "O K edges: oxygen vacancies in amorphous InGaZnO₄", "cell": {"name": "cell 2, site 136", "atoms_with_no_defect": "In24 Ga24 Zn24 O96", "side_Å": 12.93, "film's_density_g/cm³": 5.84}, "charge": "0", "metals_about_the_vacant_site_in_the_perfect_film": "GaZn2", "atoms_within_4_Å_of_the_defect_or_described_below,_by_their_numbers_in_this_cell,_xyz_in_Å": "the vacant site: 0.00 0.00 0.00; Zn 71: -0.31 -1.24 1.25; Zn 51: -2.10 0.42 1.12; O 165: -0.58 -2.89 -0.04; O 123: 0.71 2.57 1.77; O 113: 1.90 -2.03 -1.65; O 77: -0.11 -0.66 -3.37; O 92: 0.94 -2.09 2.57; O 133: -2.99 1.71 -0.14; Ga 32: 1.67 -0.84 -2.98; O 138: -3.32 -1.02 -0.60; O 121: 2.35 0.79 -2.51; Zn 49: -2.29 -2.51 -1.10; Zn 52: 3.03 1.67 -1.02; Ga 43: 0.89 -3.40 -1.03; O 114: -1.94 1.27 2.93; O 95: 3.08 0.36 2.31; Ga 35: 2.45 2.10 2.27", "about_this_form": ["In r²SCAN this form's highest filled level lies over the conduction edge or within 0.3 eV of it, so in a larger cell the band may take its electrons.", "The film doesn't go back once this defect is undone, so its changes include a lasting rearrangement."], "O": "atom 138", "is": "the most changed O within 4 Å", "neighbours_(and_how_many_O_each_metal_has)": "Ga at 1.80 Å (4 O), Zn at 1.87 Å (4 O), In at 2.20 Å (6 O)", "from_the_defect_Å": 3.53, "in_the_perfect_film": "Ga at 1.84 Å (4 O), Zn at 1.91 Å (4 O), Zn at 2.24 Å (4 O), In at 2.27 Å (5 O)", "moved_from_there_Å": 0.41, "initial-state_shift_in_r²SCAN_eV": -0.51, "of_which_the_change_from_the_perfect_film_eV": -0.7, "absorption_in_the_perfect_film": {"cross-section_in_Mb_at_every_0.5_eV_from_528_eV": {"r²SCAN, whole hole": "0.00 0.00 0.00 0.00 0.00 0.00 0.02 0.06 0.16 0.31 0.55 0.84 1.06 1.08 0.93 0.87 0.99 1.00 0.90 0.80 0.75 0.78 0.73 0.60 0.47 0.40 0.38 0.36 0.34 0.33 0.33 0.33 0.35 0.37 0.33 0.28 0.28 0.32 0.37 0.38 0.38", "r²SCAN, half a hole": "0.00 0.00 0.00 0.00 0.00 0.01 0.04 0.10 0.19 0.31 0.49 0.69 0.89 0.93 0.90 1.03 1.17 1.14 1.07 0.97 1.01 1.12 1.02 0.77 0.61 0.55 0.53 0.50 0.44 0.40 0.39 0.41 0.44 0.41 0.34 0.32 0.35 0.40 0.40 0.41 0.40", "LAK, whole hole": "0.00 0.00 0.00 0.00 0.00 0.01 0.03 0.08 0.18 0.36 0.63 0.91 1.08 1.04 0.88 0.85 0.96 0.93 0.85 0.76 0.71 0.72 0.67 0.56 0.43 0.37 0.35 0.35 0.34 0.33 0.33 0.32 0.34 0.35 0.31 0.28 0.29 0.33 0.37 0.37 0.38"}, "peaks_in_eV_(and_Mb)": {"r²SCAN, whole hole": "534.3 (1.10), 536.2 (1.02), 538.5 (0.78), 544.4 (0.37)", "r²SCAN, half a hole": "534.3 (0.94), 536.1 (1.18), 538.5 (1.12), 544.0 (0.44)", "LAK, whole hole": "534.1 (1.09), 536.1 (0.97)"}, "edge_eV": {"r²SCAN, whole hole": 532.33, "r²SCAN, half a hole": 532.28, "LAK, whole hole": 532.21}, "mean_energy_eV": {"r²SCAN, whole hole": 538.43, "r²SCAN, half a hole": 538.73, "LAK, whole hole": 538.36}}, "absorption_with_the_defect": {"cross-section_in_Mb_at_every_0.5_eV_from_528_eV": {"r²SCAN, whole hole": "0.00 0.00 0.00 0.00 0.00 0.02 0.07 0.14 0.24 0.42 0.60 0.68 0.73 0.75 0.79 0.95 0.92 0.77 0.72 0.73 0.78 0.87 0.88 0.76 0.63 0.53 0.47 0.44 0.36 0.32 0.32 0.32 0.32 0.32 0.33 0.35 0.38 0.39 0.37 0.37 0.39", "r²SCAN, half a hole": "0.00 0.00 0.00 0.01 0.03 0.06 0.11 0.17 0.27 0.43 0.53 0.59 0.64 0.69 0.82 0.95 0.91 0.85 0.85 0.85 0.96 1.07 1.07 0.99 0.86 0.77 0.71 0.56 0.45 0.41 0.39 0.38 0.38 0.38 0.40 0.42 0.44 0.42 0.41 0.43 0.45", "LAK, whole hole": "0.00 0.00 0.00 0.00 0.01 0.03 0.08 0.17 0.29 0.47 0.61 0.67 0.72 0.72 0.79 0.92 0.85 0.73 0.69 0.69 0.73 0.81 0.83 0.72 0.60 0.51 0.46 0.44 0.37 0.32 0.31 0.31 0.31 0.32 0.34 0.36 0.37 0.37 0.36 0.36 0.39"}, "peaks_in_eV_(and_Mb)": {"r²SCAN, whole hole": "535.7 (0.97), 538.7 (0.89)", "r²SCAN, half a hole": "535.6 (0.96), 538.7 (1.08)", "LAK, whole hole": "535.6 (0.92), 538.8 (0.84)"}, "edge_eV": {"r²SCAN, whole hole": 532.03, "r²SCAN, half a hole": 531.91, "LAK, whole hole": 531.87}, "mean_energy_eV": {"r²SCAN, whole hole": 538.69, "r²SCAN, half a hole": 538.98, "LAK, whole hole": 538.65}}, "change_from_the_perfect_film_eV": {"edge": {"r²SCAN, whole hole": -0.3, "r²SCAN, half a hole": -0.37, "LAK, whole hole": -0.35}, "mean energy": {"r²SCAN, whole hole": 0.27, "r²SCAN, half a hole": 0.25, "LAK, whole hole": 0.28}}, "run_times": ["r²SCAN ground state, with core levels and field gradients, in VASP, 2 runs (167 to 168 atoms): 990 to 1,333 s each on 16 vCPUs (AMD EPYC).", "r²SCAN single point with a core hole, and its absorption at that density, in VASP, 2 runs (167 to 168 atoms): 2,210 to 3,302 s each on 16 vCPUs (AMD EPYC, Intel Xeon).", "r²SCAN single point with half a core hole, and its absorption at that density, in VASP, 2 runs (167 to 168 atoms): 1,986 to 2,025 s each on 16 vCPUs (AMD EPYC).", "LAK single point with a core hole, and its absorption at that density, in VASP, 2 runs (167 to 168 atoms): 2,148 to 3,121 s each on 16 vCPUs (AMD EPYC, Intel Xeon).", "LAK ground state, with core levels and field gradients, in VASP, 2 runs (167 to 168 atoms): 508 to 925 s each on 16 vCPUs (AMD EPYC, Intel Xeon)."]}